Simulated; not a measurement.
{"formula": "BaC2", "space_group": "C2/c", "property": "dielectric response", "method": {"name": "r²SCAN perturbation theory, at 0 K", "program": "dft", "known_error": "In our tests against measurements, in r²SCAN, electronic permittivities of main-group and closed-shell compounds were typically 4% too high (65 crystals), and static ones under 20 were 4% off (85, mostly measured at room temperature)."}, "notes": ["The indices and the reflectance, at normal incidence, hold well below the gap and above the vibrations, and the polarisability is by Clausius and Mossotti's relation. A single permittivity is a mean over directions, and the single index and the reflectance follow from the mean electronic permittivity. The principal indices are listed lowest first, and the birefringence is their spread.", "Tensors have x along a and y in the plane of a and b, and a Born tensor is that of the atom at its site's listed position, with a row for each direction of the field.", "The listed frequencies are harmonic, at Γ and transverse, with each degenerate set given once. Stability away from Γ wasn't calculated.", "The remaining notes are on the crystal's structure and ground state.", "The gap in r²SCAN is typically 20 to 30% too narrow, by our tests."], "structure": {"cell": {"a": 7.572, "b": 4.78, "c": 8.185, "beta": 108.81}, "sites": [["Ba", "4e", 0, 0.1864, 0.25], ["C", "8f", 0.2323, 0.3495, 0.9472]], "relaxed_in": "r²SCAN", "starting_structure": "a calculated one from the Materials Project"}, "values": {"static_permittivity": 9.92, "electronic_permittivity": 3.37, "ionic_permittivity": 6.55, "refractive_index": 1.83, "principal_refractive_indices": [1.789, 1.852, 1.862], "birefringence": 0.074, "reflectance_below_the_gap": 0.087, "electronic_polarisability_Å3_per_formula_unit": 7.38, "static_permittivity_tensor": [[9.87, 0, -0.15], [0, 9.82, 0], [-0.15, 0, 10.1]], "electronic_permittivity_tensor": [[3.21, 0, -0.05], [0, 3.47, 0], [-0.05, 0, 3.42]], "born_charges_e": [{"site": "Ba", "mean": 2.49, "tensor": [[2.52, 0, 0.04], [0, 2.48, 0], [0, 0, 2.46]]}, {"site": "C", "mean": -1.24, "tensor": [[-1.26, 0.03, -0.02], [0.01, -1.24, -0.1], [0, 0, -1.23]]}], "infrared_active_frequencies_cm-1": [173, 177, 178, 212, 217, 277], "permittivity_that_each_adds": [1.95, 1.83, 2.08, 0.41, 0.28, 0.0], "other_optical_frequencies_cm-1": [46, 72, 100, 172, 180, 213, 219, 1896, 1897], "highest_polar_longitudinal_frequency_cm-1": 321}, "measured": ["Measured on BaC2 (I4/mmm): highest zone-centre phonon 1832 cm⁻¹ (powder)."], "ground_state": {"method": "r²SCAN", "program": "dft", "energy_above_hull_meV_per_atom": 44, "magnetic_order": "none"}, "notes_on_the_results": {"notes": ["Of the 6.55 that the ions add to the mean permittivity, 2.08 comes from the vibration at 178 cm⁻¹ (kinetic energy 86% C and 14% Ba), 1.95 from that at 173 cm⁻¹ (88% C and 12% Ba) and 1.83 from that at 177 cm⁻¹ (88% C and 12% Ba). The polar vibrations' mean frequency, weighted by what each adds and taken over inverse squares, is 179 cm⁻¹.", "The lowest optical vibration's kinetic energy is 90% Ba and 10% C, and the highest one's 100% C.", "The structure's symmetry forbids piezoelectricity."]}, "run_times": {"this_property": ["r²SCAN DFPT Γ-point phonons, permittivity and Born charges with their ground state (6 atoms, 108 k-points, further k-points of its own for the field's response): 16 s on 16 vCPUs (AMD EPYC)."]}}